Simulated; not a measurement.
{"formula": "Y2Ag2SeS3", "space_group": "Cm", "property": "dielectric response", "method": {"name": "r²SCAN perturbation theory, at 0 K", "program": "dft", "known_error": "In our tests against measurements, in r²SCAN, electronic permittivities over 5, in transition metals' compounds, were typically 16% too high (12 crystals), and static ones under 20 in those compounds were 13% off (10, mostly measured at room temperature)."}, "notes": ["In our tests on crystals that have gaps under 1.5 eV and no Pb or Bi, the electronic permittivity was up to 40% off.", "The indices and the reflectance, at normal incidence, hold well below the gap and above the vibrations, and the polarisability is by Clausius and Mossotti's relation. A single permittivity is a mean over directions, and the single index and the reflectance follow from the mean electronic permittivity. The principal indices are listed lowest first, and the birefringence is their spread.", "Tensors have x along a and y in the plane of a and b, and a Born tensor is that of the atom at its site's listed position, with a row for each direction of the field. An element's sites are numbered in the structure's order.", "The listed frequencies are harmonic, at Γ and transverse, with each degenerate set given once. Stability away from Γ wasn't calculated.", "The static permittivity is for a cell that keeps its shape, so it leaves out any part from a piezoelectric strain.", "The remaining notes are on the crystal's structure and ground state.", "r²SCAN puts Cu's and Ag's filled d levels too high, so such a compound's gap is typically 0.6 to 1.1 eV too narrow, and can close."], "caution": "Some of these results are doubtful; see the notes after them.", "structure": {"cell": {"a": 9.465, "b": 9.226, "c": 4.135, "beta": 90.85}, "sites": [["Ag", "4b", 0, 0.2493, 0], ["Y", "2a", 0.2401, 0, 0.7917], ["Y", "2a", 0.7544, 0, 0.2519], ["Se", "2a", 0.4501, 0, 0.3001], ["S", "2a", 0.0468, 0, 0.2802], ["S", "4b", 0.2482, 0.3004, 0.7555]], "relaxed_in": "r²SCAN", "starting_structure": "a calculated one from the Open Quantum Materials Database"}, "values": {"static_permittivity": 17.0, "electronic_permittivity": 7.17, "ionic_permittivity": 9.81, "refractive_index": 2.68, "principal_refractive_indices": [2.597, 2.705, 2.731], "birefringence": 0.133, "reflectance_below_the_gap": 0.208, "electronic_polarisability_Å3_per_formula_unit": 29.0, "static_permittivity_tensor": [[17.1, 0, 0.1], [0, 17.2, 0], [0.1, 0, 16.7]], "electronic_permittivity_tensor": [[7.46, 0, -0.03], [0, 7.32, 0], [-0.03, 0, 6.75]], "born_charges_e": [{"site": "Ag", "mean": 0.97, "tensor": [[1.04, -0.09, 0.01], [0.09, 1.04, 0], [0.02, 0, 0.81]]}, {"site": "Y1", "mean": 4.27, "tensor": [[4.1, 0, -0.03], [0, 4.29, 0], [-0.07, 0, 4.41]]}, {"site": "Y2", "mean": 4.31, "tensor": [[4.45, 0, -0.06], [0, 4.06, 0], [-0.1, 0, 4.41]]}, {"site": "Se", "mean": -2.5, "tensor": [[-3.27, 0, 0.16], [0, -1.68, 0], [0.13, 0, -2.54]]}, {"site": "S1", "mean": -2.69, "tensor": [[-3.54, 0, -0.13], [0, -1.82, 0], [-0.02, 0, -2.71]]}, {"site": "S2", "mean": -2.66, "tensor": [[-1.91, 0.02, 0.02], [0, -3.47, 0.14], [0.01, 0.05, -2.6]]}], "infrared_active_frequencies_cm-1": [37, 68, 70, 73, 81, 86, 91, 134, 146, 163, 164, 179, 181, 201, 216, 219, 229, 231, 253, 263, 307], "permittivity_that_each_adds": [0.02, 0.1, 0.19, 0.01, 0.04, 0.05, 0.01, 0.13, 1.41, 0.78, 1.55, 1.0, 0.93, 1.72, 0.48, 0.25, 0.01, 0.52, 0.35, 0.2, 0.06], "other_optical_frequencies_cm-1": [], "highest_polar_longitudinal_frequency_cm-1": 319}, "ground_state": {"method": "r²SCAN", "program": "dft", "energy_above_hull_meV_per_atom": 27, "magnetic_order": "none"}, "notes_on_the_results": {"notes": ["The k-mesh may be coarse for the vibrations. It wasn't refined further, since a small error in their forces would change the static permittivity by under 4%.", "The least direct gap is only 1.48 eV in r²SCAN, whose gaps are usually too narrow, so the electronic permittivity and the figures that grow with it may be too large. In our tests r²SCAN's ε∞ was 7% above measurement in GaAs, but 29% in Cu₂O, whose band edge has d states.", "Of the 9.81 that the ions add to the mean permittivity, 1.72 comes from the vibration at 201 cm⁻¹ (kinetic energy 71% S and 21% Y), 1.55 from that at 164 cm⁻¹ (53% Y and 32% Se) and 1.41 from that at 146 cm⁻¹ (52% Se and 44% Y). The lowest vibration that adds 0.1 or more is at 68 cm⁻¹ (67% Ag and 21% Y), and adds 0.10. The polar vibrations' mean frequency, weighted by what each adds and taken over inverse squares, is 162 cm⁻¹.", "The lowest optical vibration's kinetic energy is 94% Ag, and the highest one's 97% S."]}, "run_times": {"this_property": ["r²SCAN DFPT Γ-point phonons, permittivity and Born charges with their ground state (8 atoms, 128 k-points, further k-points of its own for the field's response): 38 s on 16 vCPUs (AMD EPYC)."]}}